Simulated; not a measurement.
{"formula": "Ba2Pd3CuGa4", "space_group": "P-4m2", "property": "orbital make-up of the electronic states", "method": {"name": "r²SCAN, with Löwdin's projections of the states", "program": "our DFT code", "known_error": "In our tests on 61 crystals, our DFT code and VASP agreed within 0.05 eV on a centre and 1 point on a share nine times in ten, but another choice of orbitals often changes a share by 10 to 60% of itself, and typically moves a centre by 0.1 eV, or by 0.3 for an early metal's d and 0.7 for a metal's p."}, "notes": ["Our DFT code projects the states on free atoms' orbitals, made orthogonal by Löwdin's method, and our own script averages over energy, so counts and shares are approximate.", "A shell's centre is the mean energy of the middle 80% of its filled states, over all its element's atoms, and its marks are the means around their 10% and 90% points. Its count includes its share of the bonds, so a formally empty shell has one too.", "Energies are from the Fermi level, and states are counted down to −12 eV, or −17 for Ba 5p, Ga 4s and Ga 4p. A shell may have gaps between its marks, so its centre is a mean and needn't be a level. Weight in a distant band can pull a mark far out, and the centre too.", "Densities of states are of both spins, and are converged to about 5%, except beside narrow peaks and in dips. Those at the Fermi level are averaged over about 0.1 eV, so beside a steep edge they take in its tail.", "The rest of the states lies in shells that aren't named, such as most elements' outer s, or in no orbital, as between the atoms. Most metals' empty p shells aren't projected on, so their neighbours' counts and shares take in part of that weight.", "The empty d shell of Ba is projected on for the shares, and not for the counts.", "The d shell of Ba is wide enough to take in part of the neighbours' states, so its weight at the Fermi level can be too high.", "These states are calculated without spin–orbit coupling, which would split Ba 5p."], "values": {"filled_shells": {"Ba 5p": {"electrons_per_atom": 5.9, "centre_eV": -13.38, "lower_mark_eV": -13.5, "upper_mark_eV": -12.2}, "Pd 4d": {"electrons_per_atom": 9.4, "centre_eV": -3.22, "lower_mark_eV": -4.4, "upper_mark_eV": -2.1}, "Cu 3d": {"electrons_per_atom": 9.7, "centre_eV": -3.1, "lower_mark_eV": -3.8, "upper_mark_eV": -2.6}, "Ga 4s": {"electrons_per_atom": 1.4, "centre_eV": -6.14, "lower_mark_eV": -8.0, "upper_mark_eV": -1.3}, "Ga 4p": {"electrons_per_atom": 2.3, "centre_eV": -2.54, "lower_mark_eV": -6.7, "upper_mark_eV": -0.3}}, "states_at_the_fermi_level_per_eV_per_atom": 0.5, "mean_states_per_eV_per_atom_in_ranges_from_the_fermi_level": {"−1.5 to 0 eV": 0.45, "−0.3 to 0 eV": 0.51, "0 to 0.3 eV": 0.52, "0 to 1.5 eV": 0.49}, "shares_at_the_fermi_level_percent": {"Ga 4p": 52, "Ba 5d": 21, "Pd 4d": 13, "Ga 4s": 5, "Cu 3d": 2, "the rest": 8}, "states_at_the_fermi_level_per_eV_per_atom_of_its_element": {"Ba 5d": 0.51, "Pd 4d": 0.21, "Cu 3d": 0.1, "Ga 4s": 0.058, "Ga 4p": 0.65}}, "structure": {"cell": {"a": 4.501, "c": 10.424}, "sites": [["Ba", "2g", 0, 0.5, 0.2456], ["Pd", "1a", 0, 0, 0], ["Pd", "2g", 0, 0.5, 0.6259], ["Cu", "1b", 0.5, 0.5, 0], ["Ga", "1c", 0.5, 0.5, 0.5], ["Ga", "1d", 0, 0, 0.5], ["Ga", "2g", 0, 0.5, 0.8886]], "relaxed_in": "r²SCAN", "starting_structure": "a calculated one from the Alexandria database"}, "ground_state": {"method": "r²SCAN", "program": "our DFT code", "energy_above_hull_meV_per_atom": 59, "magnetic_order": "none"}, "notes_on_the_results": {"notes": ["Within 1.5 eV of the Fermi level the density of states, per eV and atom and averaged over about 0.1 eV, is highest (0.59) at +0.40 eV. Within 1.5 eV of the Fermi level it is lowest (0.37) at −1.25 eV."]}, "run_times": {"this_property": ["Our DFT code, r²SCAN single point with density of states, 2 runs (10 atoms, 256 k-points, 1,575-point k-mesh for the density of states): 37 s each on 16 vCPUs (AMD EPYC).", "Of these, the runs added for the analysis of the shells (methods run: r²SCAN) used 9.9 vCPU-minutes.", "Of these, the runs added for the analysis of the Fermi level (methods run: r²SCAN) used 9.9 vCPU-minutes.", "A calculation may also rest on runs that weren't added for it."]}}